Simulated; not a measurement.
{"formula": "CaIn2Sb", "space_group": "P4/mmm", "property": "Bader charges", "method": {"name": "r²SCAN+rVV10, with Bader's analysis of the density", "program": "our DFT code", "known_error": "In our tests on over 100 crystals, our DFT code's and VASP's mean charges of an element differed by 0.01 e in the median, and by about 0.3 e at most, in perchlorates, where our DFT code's match a calculation with all the electrons."}, "notes": ["A Bader charge is not an oxidation state: in a salt it's usually smaller, and in an alloy it also counts how the atoms share the space.", "Our own script averages the atoms' charges, and gives any maximum of the density on a bond between two like atoms of a non-metal or metalloid to those atoms.", "Electrons between the atoms, as in an electride, count as an atom's unless the density has a maximum there.", "The values leave out spin–orbit coupling."], "structure": {"cell": {"a": 4.549, "c": 5.107}, "sites": [["Ca", "1a", 0, 0, 0], ["In", "2e", 0, 0.5, 0.5], ["Sb", "1c", 0.5, 0.5, 0]], "relaxed_in": "r²SCAN+rVV10", "starting_structure": "a calculated one from the Alexandria database"}, "values": {"mean_charges_e": {"Ca": 1.35, "In": -0.14, "Sb": -1.06}, "mean_basin_volumes_Å3": {"Ca": 14.4, "In": 27.6, "Sb": 36.0}}, "ground_state": {"method": "r²SCAN+rVV10", "program": "our DFT code", "energy_above_hull_meV_per_atom": 91, "magnetic_order": "none"}, "run_times": {"this_property": ["Our DFT code, r²SCAN+rVV10 single point with Bader charges (4 atoms, 2,016 k-points): 21 s on 4 vCPUs (AMD EPYC)."]}}